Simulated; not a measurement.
{"formula": "YNiGa3Al", "space_group": "Cmcm", "property": "plasma frequency and Fermi velocity", "method": {"name": "r²SCAN", "program": "The DFT code and BoltzTraP2 26.3.1", "known_error": "In our tests on 28 metals, its plasma frequencies missed the measured ones by 13% in the median and were mostly too high, most of all in the magnets Fe and FeSn, at 1.7 and 2.6 times the measured."}, "notes": ["BoltzTraP2 interpolated the bands from 1224 irreducible k-points. The sums over the Fermi surface are at 300 K, without spin–orbit coupling. The plasma frequency is Drude's, unscreened. All electrons are taken to have one mean free path λ, which isn't calculated. Correlations that make electrons heavier are left out."], "values": {"plasma_frequency_eV": 4.68, "rms_fermi_velocity_1e5_m_per_s": 6.84, "resistivity_times_mean_free_path_1e-16_ohm_m2": 16.4, "lowest_plasma_frequency_eV": 3.27, "highest_plasma_frequency_eV": 5.25, "resistivity_times_mean_free_path_along_best_axis_1e-16_ohm_m2": 13.3, "resistivity_times_mean_free_path_along_worst_axis_1e-16_ohm_m2": 30.0}, "structure": {"cell": {"a": 4.036, "b": 15.255, "c": 6.531}, "sites": [["Y", "4c", 0, 0.3811, 0.25], ["Ni", "4c", 0, 0.726, 0.25], ["Ga", "4a", 0, 0, 0], ["Ga", "8f", 0, 0.1859, 0.053], ["Al", "4c", 0, 0.5751, 0.25]], "relaxed_in": "r²SCAN", "starting_structure": "a calculated one from the Open Quantum Materials Database"}, "ground_state": {"method": "r²SCAN", "program": "dft", "energy_above_hull_meV_per_atom": 70, "magnetic_order": "none"}, "notes_on_the_results": {"notes": ["The plasma frequency is 5.25 eV along a, 5.24 along c and 3.27 along b, with a root mean square of 4.68. On their own k-mesh, these sums have 0.30 states per eV and atom at the Fermi level.", "The resistivity times λ is 13.3 × 10⁻¹⁶ Ω m² along a, 13.4 along c and 30.0 along b, with a harmonic mean of 16.4."]}, "run_times": {"this_property": ["r²SCAN single point with band energies, 7 runs (12 atoms, 240 k-points): from 11 s (bands at 80 k-points) to 21 s (bands at 1,224 k-points) on 16 vCPUs (AMD EPYC), summing to 1.8 min.", "BoltzTraP2, band interpolation and Boltzmann transport, 4 runs (12 atoms, 6 bands): from 6 s (452 irreducible k-points) to 12 s (1,224 irreducible k-points) on 4 vCPUs (AMD EPYC), summing to 33 s.", "Together these used 31 vCPU-minutes."]}}